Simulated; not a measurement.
{"material": "amorphous Zn₆₆Ga₁₇Ge₁₇ oxide", "nominal_atomic_percent": {"Ga": 7.54, "Ge": 7.54, "O": 55.65, "Zn": 29.27}, "how_its_cells_were_made": "The learned potential PET-MAD-S 1.6 cooled 6 melts of about 100 atoms (starting temperature 2600 to 3600 K) at 56 to 80 K/ps, with its pressure corrected to DFT's, to 45% of their starting temperature, and then to 300 K in a few ps. VASP, in r²SCAN+rVV10 without spin, then relaxed each glass's atoms and volume at 0 K. Springs kept the hot anions from pairing. So fast a quench leaves more disorder than a real glass has, and the composition may really crystallise or unmix.", "cell": "Number 4 of 6. One cell's values scatter about the glass's.", "atoms_in_the_cell": {"Ga": 8, "Ge": 7, "O": 55, "Zn": 29}, "structure": {"method": "A learned potential's quench, last relaxed in r²SCAN+rVV10 by our DFT code.", "cubic_cell_side_angstrom": 10.607, "positions_angstrom": {"Ga": [[10.38, 4.74, 2.52], [2.61, 6.15, 0.33], [4.07, 8.3, 5.3], [4.6, 4.67, 5.65], [9.56, 9.86, 8.28], [9.36, 2.47, 8.01], [0.67, 3.49, 10.48], [4.38, 5.79, 3.18]], "Ge": [[6.38, 10.01, 3.88], [9.94, 6.54, 8.13], [7.33, 4.53, 3.83], [5.54, 10.01, 10.37], [5.23, 5.51, 9.17], [6.28, 10.12, 7.2], [1.34, 9.1, 10.48]], "O": [[8.95, 5.27, 3.66], [9.17, 0.6, 1.79], [2.4, 9.62, 9.19], [10.39, 8.18, 7.83], [7.45, 3.03, 0.64], [0.85, 6.17, 2.14], [8.98, 6.37, 9.59], [3.53, 4.29, 3.96], [4.99, 8.99, 3.74], [7.86, 9.31, 7.58], [7.89, 9.2, 3.59], [4.25, 9.78, 0.91], [1.0, 5.82, 5.05], [10.49, 8.2, 4.88], [4.5, 6.47, 4.89], [9.01, 2.32, 6.23], [8.7, 6.28, 6.79], [1.3, 7.3, 10.29], [10.29, 9.62, 10.07], [0.67, 5.5, 7.9], [6.38, 5.65, 10.55], [8.78, 7.54, 1.51], [2.27, 4.38, 10.59], [5.07, 2.82, 5.87], [8.0, 3.61, 8.56], [6.65, 4.88, 5.4], [3.05, 2.0, 8.5], [7.01, 9.15, 0.2], [1.59, 9.37, 1.56], [0.31, 0.02, 7.14], [6.22, 0.64, 2.67], [5.62, 8.62, 6.39], [3.66, 6.67, 1.77], [1.74, 2.54, 5.9], [2.59, 8.5, 4.03], [6.37, 1.22, 7.72], [6.07, 6.0, 7.74], [0.31, 0.42, 4.13], [2.78, 7.95, 6.74], [5.05, 3.78, 9.25], [5.6, 1.13, 10.43], [7.57, 2.82, 3.79], [0.8, 3.32, 3.1], [6.09, 5.09, 2.7], [8.88, 0.98, 9.04], [9.94, 4.44, 0.73], [3.35, 4.75, 7.01], [4.19, 2.89, 1.37], [0.35, 2.96, 8.74], [3.13, 1.24, 3.36], [0.92, 1.85, 0.68], [6.57, 0.22, 5.45], [3.88, 6.6, 9.52], [3.15, 10.55, 6.01], [5.22, 9.5, 8.69]], "Zn": [[1.94, 3.48, 7.66], [8.46, 9.41, 1.6], [5.8, 3.91, 1.07], [3.65, 8.29, 8.45], [2.73, 3.03, 2.6], [2.16, 10.37, 4.21], [2.27, 0.37, 7.75], [4.46, 0.94, 1.89], [4.8, 2.41, 7.77], [3.43, 8.66, 2.22], [10.26, 6.82, 0.65], [7.11, 7.51, 7.04], [0.1, 1.48, 5.74], [8.26, 4.58, 10.28], [9.99, 0.86, 0.03], [0.34, 1.41, 2.49], [1.01, 8.84, 6.4], [1.61, 4.08, 4.8], [7.67, 1.8, 2.11], [7.08, 1.94, 9.55], [9.73, 6.42, 5.12], [7.08, 2.1, 5.62], [7.48, 4.71, 7.12], [3.54, 2.73, 10.2], [7.36, 7.25, 0.29], [9.59, 9.68, 4.14], [1.21, 7.27, 3.64], [2.07, 6.17, 6.72], [3.57, 1.71, 5.27]]}}, "density": {"method": "The volume that VASP's r²SCAN+rVV10 gave after the learned potential's quench.", "known_error": "It was 4% from the measured density (root mean square) in 45 oxide glasses and dense films.", "g_per_cm3": 5.35}, "thermal_conductivity": {"method": "Calculated by the harmonic theory of Allen and Feldman, in r²SCAN+rVV10 without spin, by our plane-wave PAW DFT code. That relaxed the cell's atoms again at its volume, to 0.003 eV/Å, and found its force constants by perturbation theory, at 500 eV and Γ. They were interpolated to 4×4×4 wavevectors, with the long-ranged forces of the Born charges. A mode's diffusivity sums its couplings to the others by the heat flux, and we gave that sum's delta function a Gaussian's standard deviation of 1 meV, which is four spacings of the lower half of the modes. The modes have Bose–Einstein statistics, and the structure is frozen at every temperature. Anharmonicity, the long free paths of sound waves, any electrons' heat and a film's interfaces are left out.", "known_error": "It usually reads low, and it failed its check on films. For about 55 bulk oxide glasses at room temperature, it gave a median 0.8 of the measured value, and 0.65 to 1.1 for eight in ten. About a quarter of those were measured as diffusivities, which we multiplied by our own heat capacities. For 19 oxide and nitride films the median was 0.8 too, but that range was 0.5 to 1.6, and it predicted the changes between one laboratory's films no better than assuming none. In–Zn and In–Ga–Zn oxides read 0.45 to 0.75, and no oxide of Hf or Zr could be checked. Other temperatures are nearly unchecked, and the cold values can be much lower still, as Si₃N₄'s was at 100 K.", "at_300_k_w_per_m_k": 0.79, "along_x_y_and_z_at_300_k_w_per_m_k": [0.756, 0.783, 0.831], "by_temperature_w_per_m_k": {"100 K": 0.476, "150 K": 0.61, "200 K": 0.695, "250 K": 0.751, "300 K": 0.79, "400 K": 0.837, "500 K": 0.862, "600 K": 0.877}}, "dielectric_response": {"method": "Perturbation theory in r²SCAN+rVV10 by our DFT code, on a shifted 2×2×2 mesh, with the ions' part from the harmonic modes at Γ. One soft mode can dominate that part in a cell.", "known_error": "These weren't themselves checked against measurements. In 356 oxide cells both constants were a median 2% above those of a method in VASP, whose static constant erred by about 25% against measured oxides. That one was 1.6 to 1.8 times too high for five of nine films with much La or Zr, and only 0.4 to 0.6 of the four highest measured constants, those of Nb₂O₅, SrTa₂O₆, LaLuO₃ and a bismuth borate.", "electronic_dielectric_constant": 3.84, "static_dielectric_constant": 11.3, "mean_born_charges_e": {"Ga": 2.96, "Ge": 3.34, "O": -1.97, "Zn": 2.12}}, "run_times": ["r²SCAN+rVV10 relaxation, perturbation theory with a field and Allen–Feldman sums in our DFT code (99 atoms): 632 s on 16 vCPUs (AMD EPYC)."]}